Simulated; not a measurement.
{"formula": "ZrPt2Zn3", "space_group": "P6/mmm", "property": "plasma frequency and Fermi velocity", "method": {"name": "r²SCAN", "program": "The DFT code and BoltzTraP2 26.3.1", "known_error": "In our tests on 28 metals, its plasma frequencies missed the measured ones by 13% in the median and were mostly too high, most of all in the magnets Fe and FeSn, at 1.7 and 2.6 times the measured."}, "notes": ["BoltzTraP2 interpolated the bands from 407 irreducible k-points. The sums over the Fermi surface are at 300 K, without spin–orbit coupling. The plasma frequency is Drude's, unscreened. All electrons are taken to have one mean free path λ, which isn't calculated. Correlations that make electrons heavier are left out."], "structure": {"cell": {"a": 5.068, "c": 4.32}, "sites": [["Zr", "1a", 0, 0, 0], ["Pt", "2c", "1/3", "2/3", 0], ["Zn", "3g", 0.5, 0, 0.5]], "relaxed_in": "r²SCAN", "starting_structure": "a calculated one from the Alexandria database"}, "values": {"plasma_frequency_eV": 4.84, "rms_fermi_velocity_1e5_m_per_s": 4.97, "resistivity_times_mean_free_path_1e-16_ohm_m2": 12.5, "lowest_plasma_frequency_eV": 3.39, "highest_plasma_frequency_eV": 6.87, "resistivity_times_mean_free_path_along_best_axis_1e-16_ohm_m2": 6.97, "resistivity_times_mean_free_path_along_worst_axis_1e-16_ohm_m2": 20.6}, "ground_state": {"method": "r²SCAN", "program": "dft", "energy_above_hull_meV_per_atom": 24, "magnetic_order": "none"}, "notes_on_the_results": {"notes": ["The plasma frequency is 3.39 eV in the ab plane and 6.87 along c, with a root mean square of 4.84. On their own k-mesh, these sums have 0.58 states per eV and atom at the Fermi level.", "The resistivity times λ is 20.6 × 10⁻¹⁶ Ω m² in the ab plane and 6.97 along c, with a harmonic mean of 12.5."]}, "run_times": {"this_property": ["r²SCAN single point with band energies, 4 runs (6 atoms, 576 k-points): from 10 s (bands at 72 k-points) to 16 s (bands at 320 k-points) on 4 vCPUs (AMD EPYC), summing to 54 s.", "r²SCAN single point with band energies (6 atoms, 576 k-points, bands at 407 k-points): 7 s on 16 vCPUs (AMD EPYC).", "BoltzTraP2, band interpolation and Boltzmann transport, 3 runs (6 atoms, 4 bands): from 7 s (72 irreducible k-points) to 9 s (407 irreducible k-points) on 4 vCPUs (Intel Xeon), summing to 25 s.", "Together these used 7.1 vCPU-minutes."]}}